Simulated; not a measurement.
{"property": "capture of carriers at a defect's level", "host": "In₀.₅Ga₀.₅As, with In and Ga in alternate (001) planes (the real alloy is mostly random)", "formula": "InGaAs2", "space_group": "P-4m2", "defect": "As on a site of Ga", "symbol": "As_Ga", "level": "(+2/+1)", "series": ["Capture at the levels of As_Ga in In₀.₅Ga₀.₅As, with In and Ga in alternate (001) planes (the real alloy is mostly random)", "Capture at the (+2/+1) level of As_Ga in In₀.₅Ga₀.₅As, with In and Ga in alternate (001) planes (the real alloy is mostly random), alone and with a neighbouring defect", "Capture at the (+2/+1) level of defects on a site of Ga in In₀.₅Ga₀.₅As, with In and Ga in alternate (001) planes (the real alloy is mostly random)", "Capture at the (+2/+1) level of As on a cation's site, in several hosts"], "method": "Every value is calculated by DFT, and not measured, in our plane-wave PAW DFT code. Each is under its method's name: the screened hybrid HSE06; DD-r²SCAN, which is r²SCAN with a share of 1/ε∞ = 0.086 of unscreened exact exchange; the middle-range hybrid HISS; or plain r²SCAN, whose gap is too narrow. The cell has 216 sites, on r²SCAN's lattice, with one mean-value k-point and smooth cutoffs centred on 300 eV (HSE06 and HISS) and 360 eV (DD-r²SCAN and r²SCAN). The defect's runs and the band edges take large frozen cores for As. Each charge's start came from a search of many sites, shapes and spins in r²SCAN and HSE06. HSE06 relaxed those starts. To find two states that a downhill path joins, one charge's structure is then given the other charge and relaxed. Each method relaxed both states at those spins, and followed each along the line through the minima, with closed shells kept unpolarised. Lower electronic states were searched for at both minima's structures, and not at the other points. The points take a looser SCF tolerance than the default, which moved a test's energy by under 0.2 meV. Where the carrier leaves its orbital on the defect, the difference of the two curves is extended as a straight line. Levels have Kumagai and Oba's correction (Phys. Rev. B 89, 195205), and count from that method's own band edges. The ions beyond the cell are added, as a second vibration that a point charge displaces, to the relaxation energies, Huang–Rhys factors, light, barriers and cross-sections. Cross-sections follow Alkauskas, Yan and Van de Walle (Phys. Rev. B 90, 075202), on each method's anharmonic curves. All take HSE06's electron–phonon coupling with the bands within 26 meV of the edge, uncorrected for the cell's charge, and a point charge's Sommerfeld factor at HSE06's harmonic mean mass. That analysis is by our own code. There is no spin–orbit coupling, dispersion term, vibrational entropy or narrowing of the gap by vibrations.", "lab_check": {"result": "This kind missed most of the marks that were set before it was compared with measurements. Only its levels passed. The figures are HSE06's, mostly for Si, Ge and GaN, and no gate oxide or silicon nitride was checked.", "levels": "Passed in HSE06 and DD-r²SCAN, and missed in the other two. 55 of 57 were found, and missed by 0.13 eV on average (10% of the gap), and by up to 0.67. DD-r²SCAN's missed by 0.13, HISS's by 0.18 and r²SCAN's by 0.28. Differences within a host missed by 0.14 eV, which is 90% of their mean size, though those over 0.2 eV had the right sign in 93% of pairs. The only three in oxides (Ga₂O₃ and ZnO) were all about 0.4 eV too shallow (34 to 71% of their depth). HSE06's gaps of GaN and AlN are 8% too narrow, and the other hybrids' 5 to 16% too wide. Oxides' gaps may be further off.", "relaxation_energies": "Missed. 20 were too large by 0.17 eV on average (53% of the measured mean), as an offset and not a factor, and the other hybrids' were larger still. In GaN about 0.07 eV of that comes from how the measured ones are defined. Changes within a host were good to 28%, and those over 0.1 eV had the right sign in 96% of pairs. Ten phonon energies were 37% too low, largely as they leave out the ions beyond the cell.", "light": "Missed. All 16 energies were too low, by 0.45 eV on average (17%; DD-r²SCAN's missed by 12% and HISS's by 11%) and by up to 1.3 in ZnO, though changes over 0.2 eV within a host all had the right sign. Ten widths in GaN were within 11% on average, but their order was unreliable.", "cross_sections": "Missed badly. 30 of 44 got a value. The 16 that release under three times their relaxation energy were off by a median factor of 10, and by up to 10⁵. The other 14 were off by a median factor of about 6,000, and by up to 10¹⁰ or more, nearly all too low, as were all 7 at attractive centres.", "barriers": "Missed. The cross-sections' own had a value for only 11, which missed by 0.02 eV on average, or as much as their size. Of the 16 classical barriers on the curves, 8 were under 0.1 eV, and the rest were 0.12 to 2.3 eV. So a high barrier or a small cross-section here doesn't show that the real capture is slow."}, "known_error": "A random sample, of 69 levels of 25 defects, was repeated in HSE06 in a cell about twice as large, at one k-point. In gaps over 2 eV the levels moved by 0.3% of the gap on average, the relaxation energies by 1.5% of their mean and the barriers by 5% of theirs. In narrower gaps those were 1.3%, 7% and 27%, the last mostly in a few cases. Cross-sections typically moved under twofold, but at worst by over 10⁵ (in Ge). By the later, fuller set of those repeats, about one in nine distances between the minima, and one in seven Huang–Rhys factors, moved by 10% or more. Searching 26 crossings in all coordinates changed their barriers by about 20% of their mean, and lowered 5 by over 0.1 eV. In a small cell, VASP's HSE06 repeated 172 sums of the two relaxation energies to 0.3% of their mean in the wider gaps, and to 0.5% in the narrower. In one more it ended in another electronic state, and was 55% higher. A barrier that rests on an extended curve is rough. Searching 47 defects again, with three times the random moves, found a state that was over 0.1 eV lower at 5 of their 154 stable charges (3%), all in oxides.", "definitions": "Q is the mass-weighted distance along the straight line from the higher charge's minimum (x = 0) to the lower's (x = 1). A charge's relaxation energy is its energy at the other's structure above its own minimum. Its phonon energy is from the cell's curvature along Q about that minimum, and its Huang–Rhys factor counts the phonons in its relaxation. A barrier on the curves is the least classical energy at which the two states meet, with the carrier at its band's edge. Tunnelling or a crossing off the line can make a real activation energy far lower, and a repulsive centre's field adds to it. Marcus's is (released − λ)²/4λ, for the mean relaxation energy λ, where the two are within twofold. A capture is inverted if it releases more than the final charge's relaxation energy. Light's energies are vertical ones, between the level and that band's edge. They're given where they lie in the gap and both charges keep the carrier on the defect, and don't show that it glows. A width is at half height, for a Gaussian. It takes one vibration along the line for all those in the cell, and so is narrower than they would give wherever soft and stiff ones both take part. A cross-section is for direct capture by many phonons alone, into one final structure, and is the coefficient over √(3kT/m), with the density-of-states mass. It leaves out capture through excited or hydrogen-like states, other vibrations, Auger capture and light, so a real one can be far larger. The carrier is taken to be in its band, though many oxides trap holes by themselves. A host's atom between the sites, with an empty site beside it, has sometimes just swung aside by about 1 Å, with its bonds whole. A small v is a vacancy.", "notes_with_values_in_HSE06_unless_they_name_another_method": ["Some of these results are doubtful; see the notes after them."], "band_gap_eV": {"HSE06": 0.63, "DD-r²SCAN": 0.65, "HISS": 0.95, "r²SCAN": 0.3}, "level_above_valence_band_eV": {"HSE06": 0.28, "DD-r²SCAN": 0.21, "HISS": 0.44, "r²SCAN": 0.01}, "distance_between_the_minima_u½Å": {"HSE06": 2.12, "DD-r²SCAN": 2.15, "HISS": 2.16, "r²SCAN": 2.07}, "longest_move_of_an_atom_Å": {"HSE06": 0.1, "DD-r²SCAN": 0.1, "HISS": 0.11, "r²SCAN": 0.1}, "part_of_each_relaxation_energy_from_ions_beyond_the_cell_eV": 0.02, "states": [{"charge": 2, "net_spin_μB": 0, "structure_in_HSE06": "One As lies on a 4-fold site of Ga, with 4 As at 2.49 Å.", "relaxation_energy_eV": {"HSE06": 0.17, "DD-r²SCAN": 0.17, "HISS": 0.19, "r²SCAN": 0.15}, "phonon_energy_meV": {"HSE06": 17, "DD-r²SCAN": 17, "HISS": 18, "r²SCAN": 16}, "Huang_Rhys_factor": {"HSE06": 9.4, "DD-r²SCAN": 9.5, "HISS": 10.0, "r²SCAN": 8.5}}, {"charge": 1, "net_spin_μB": 1, "structure_in_HSE06": "One As lies on a 4-fold site of Ga, with 4 As at 2.54 to 2.57 Å.", "relaxation_energy_eV": {"HSE06": 0.17, "DD-r²SCAN": 0.17, "HISS": 0.19, "r²SCAN": 0.15}, "phonon_energy_meV": {"HSE06": 17, "DD-r²SCAN": 17, "HISS": 18, "r²SCAN": 16}, "Huang_Rhys_factor": {"HSE06": 9.7, "DD-r²SCAN": 9.9, "HISS": 11.0, "r²SCAN": 8.9}}], "electron_capture": {"reaction": "As_Ga(+2) + e⁻ → As_Ga(+1)", "centre": "attractive", "energy_released_eV": {"HSE06": 0.35, "DD-r²SCAN": 0.44, "HISS": 0.5, "r²SCAN": 0.29}, "barrier_on_the_curves_eV": {"HSE06": 0.05, "DD-r²SCAN": 0.11, "HISS": 0.13, "r²SCAN": 0.03}, "Marcus's_barrier_eV": {"HSE06": 0.05, "DD-r²SCAN": 0.11, "HISS": 0.12, "r²SCAN": 0.03}, "emitted_light_eV": {"HSE06": 0.18, "DD-r²SCAN": 0.27, "HISS": 0.31, "r²SCAN": 0.13}, "its_width_at_0_K_eV": {"HSE06": 0.13, "DD-r²SCAN": 0.13, "HISS": 0.14}, "absorbed_light_that_frees_the_carrier_eV": {"HSE06": 0.52, "DD-r²SCAN": 0.61, "HISS": 0.69}, "direct_multiphonon_cross_section_at_300_K_cm²": {"HSE06": 9.1e-14, "DD-r²SCAN": 1.6e-14, "HISS": 8.4e-15, "r²SCAN": 1.6e-13}, "its_range_among_the_hybrids_in_decades": 1.0, "in_HSE06": {"coupling_eV_per_u½Å": 0.056, "coupling_taken_at": "As_Ga(+1)", "Sommerfeld_factor_at_300_K": 4.6, "coefficient_at_300_K_cm³_per_s": 5.5e-06, "cross_section_cm²": {"150 K": 7.1e-14, "450 K": 9.1e-14}, "its_activation_energy_near_300_K_eV": 0.0}}, "hole_capture": {"reaction": "As_Ga(+1) + h⁺ → As_Ga(+2)", "centre": "repulsive", "energy_released_eV": {"HSE06": 0.28, "DD-r²SCAN": 0.21, "HISS": 0.44, "r²SCAN": 0.01}, "barrier_on_the_curves_eV": {"HSE06": 0.02, "DD-r²SCAN": 0.0, "HISS": 0.09, "r²SCAN": 0.03}, "Marcus's_barrier_eV": {"HSE06": 0.02, "DD-r²SCAN": 0.0, "HISS": 0.08, "r²SCAN": 0.03}, "emitted_light_eV": {"HSE06": 0.11, "HISS": 0.25}, "its_width_at_0_K_eV": {"HISS": 0.14}, "absorbed_light_that_frees_the_carrier_eV": {"HSE06": 0.45, "DD-r²SCAN": 0.38, "HISS": 0.64, "r²SCAN": 0.17}, "direct_multiphonon_cross_section_at_300_K_cm²": {"HSE06": 3.8e-18, "HISS": 1.2e-18, "r²SCAN": 4.2e-18}, "its_range_among_the_hybrids_in_decades": 0.5, "in_HSE06": {"coupling_eV_per_u½Å": 0.0024, "coupling_taken_at": "As_Ga(+1)", "Sommerfeld_factor_at_300_K": 0.19, "coefficient_at_300_K_cm³_per_s": 6.7e-11, "cross_section_cm²": {"150 K": 2e-18, "450 K": 4.6e-18}, "its_activation_energy_near_300_K_eV": 0.02}}, "agreement_between_methods": {"the_level_lies": {"in the gap's lower half": "HSE06, DD-r²SCAN, HISS and r²SCAN"}, "the_lower_barrier_on_the_curves_is": {"neither, within 0.05 eV or both too high": "HSE06, HISS and r²SCAN", "the hole's": "DD-r²SCAN"}, "the_electron's_capture_is": {"inverted": "HSE06, DD-r²SCAN, HISS and r²SCAN"}, "the_hole's_capture_is": {"inverted": "HSE06, DD-r²SCAN and HISS", "not inverted": "r²SCAN"}, "range_of_λ_among_the_hybrids_as_percent_of_its_mean": 13}, "atoms_in_HSE06": {"orbital_that_takes_the_carrier": "By Löwdin's projections at x = 0.5 and one k-point, which can make like atoms differ, it has 14% on As1 (mostly s), 14% on As2 (mostly p), 14% on As3 (mostly p), 12% on As4 (mostly p) and 11% on As5 (mostly p), and 9% on the half of the atoms that is furthest from the defect.", "bonds_and_near_distances_that_change_most_Å_from_+2_to_+1": ["As2–As1 2.486 → 2.570", "As3–As1 2.487 → 2.568", "As4–As1 2.487 → 2.554", "As2–Ga1 2.567 → 2.504", "Ga2–As3 2.567 → 2.505", "As5–As1 2.490 → 2.544"], "columns": "atom | place at x = 0, in Å from the defect's middle | move to x = 1, in Å | moments at x = 0 and 1, in μB | Bader charges likewise", "nearest_atoms": ["As1 | 0.00 0.00 0.00 | 0.00 -0.01 -0.02 | 0.00 0.06 | 0.07 0.18", "As2 | -2.07 0.00 -1.38 | -0.10 0.01 -0.02 | 0.00 0.16 | -0.53 -0.62", "As3 | 2.07 0.00 -1.38 | 0.10 0.01 -0.02 | 0.00 0.16 | -0.53 -0.62", "As4 | 0.00 -2.07 1.37 | 0.00 -0.05 0.04 | 0.00 0.13 | -0.53 -0.61", "As5 | 0.00 2.07 1.38 | 0.00 0.04 0.01 | 0.00 0.11 | -0.54 -0.61", "Ga1 | -4.19 0.00 0.07 | -0.03 0.00 -0.04 | 0.00 0.02 | 0.82 0.82", "Ga2 | 4.19 0.00 0.07 | 0.03 0.00 -0.04 | 0.00 0.02 | 0.82 0.82"]}, "curves_in_HSE06": {"columns": "x | Q in u½Å | the cell's energy in eV above its own minimum, of As_Ga(+2) | of As_Ga(+1). Brackets mark a point that the curve leaves out, as one charge's electrons are changing their state there or before it, and a dash one that wasn't obtained.", "points": ["-3.76 | -7.98 | 2.624 | –", "-2.83 | -6.02 | 1.420 | (2.230)", "-1.91 | -4.06 | 0.617 | (1.304)", "-0.95 | -2.03 | 0.147 | 0.588", "0.00 | 0.00 | 0.000 | 0.153", "0.25 | 0.53 | 0.010 | 0.086", "0.50 | 1.06 | 0.038 | 0.038", "0.75 | 1.59 | 0.085 | 0.009", "1.00 | 2.12 | 0.150 | 0.000", "1.96 | 4.16 | 0.555 | 0.138", "3.00 | 6.37 | 1.263 | 0.597", "4.07 | 8.65 | (2.115) | 1.398", "5.20 | 11.05 | – | 2.599"]}, "host_crystal": {"primitive_cell_Å": ["4.1530 0.0000 0.0000", "0.0000 4.1530 0.0000", "0.0000 0.0000 5.9224"], "supercell_matrix": [[3, -3, 0], [3, 3, 0], [0, 0, 3]], "nearest_image_Å": 17.6, "means_over_directions_in_HSE06": {"optical_permittivity": 11.64, "static_permittivity": 14.2, "mean_longitudinal_optical_phonon_meV": 32}, "masses_of_one_band_and_valley_in_HSE06": {"electron": {"density_of_states": 0.037, "harmonic_mean": 0.037}, "hole": {"density_of_states": 0.45, "harmonic_mean": 0.088}}}, "notes_on_the_results": {"notes_with_values_in_HSE06_unless_they_name_another_method": ["In this host bonds that should be equal can come out slightly unequal. "]}, "run_times": ["HSE06 relaxation and search for lower electronic states in our DFT code, 3 runs (216 atoms): 24 to 33 s each on one H100.", "HSE06 in our DFT code: both charges' relaxations, the points of both curves, and the searches for lower electronic states (216 atoms): 251 s on one H100.", "HSE06 relaxation of the perfect supercell, and band edges in the primitive cell, in our DFT code (216 atoms): 19 s on one H200.", "HSE06 electron–phonon couplings with the band edges in our DFT code (216 atoms): 210 s on one H100.", "DD-r²SCAN in our DFT code: both charges' relaxations, the points of both curves, and the searches for lower electronic states (216 atoms): 346 s on one H100.", "DD-r²SCAN relaxation of the perfect supercell, and band edges in the primitive cell, in our DFT code (216 atoms): 24 s on one H200.", "HISS in our DFT code: both charges' relaxations, the points of both curves, and the searches for lower electronic states (216 atoms): 360 s on one H100.", "HISS relaxation of the perfect supercell, and band edges in the primitive cell, in our DFT code (216 atoms): 28 s on one H200.", "r²SCAN in our DFT code: both charges' relaxations, the points of both curves, and the searches for lower electronic states (216 atoms): 2,081 s on 32 vCPUs (AMD EPYC 9755).", "r²SCAN relaxation of the perfect supercell, and band edges in the primitive cell, in our DFT code (216 atoms): 65 s on 32 vCPUs (AMD EPYC)."]}